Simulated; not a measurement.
{"formula": "BiGaZrO5", "space_group": "C2/c", "property": "effective masses", "method": {"name": "r²SCAN without spin–orbit coupling or phonons, as the bare bands' conductivity masses, averaged over each edge's carriers at 300 K", "program": "The DFT code and BoltzTraP2 26.3.1", "known_error": "Without spin–orbit coupling, masses in compounds of Tl, Pb, Bi, Po or At can be far off, and in our tests on two lead chalcogenides were about four times the measured ones or more."}, "notes": ["A carrier's mass is the harmonic mean over directions.", "The distance to the next band is the least at one k-point, among the states within 0.1 eV of the edge.", "Spin–orbit coupling on its heavy atoms can change the masses markedly.", "Coordinates of k are in the reciprocal axes of the conventional cell.", "The remaining notes are on the crystal's structure and ground state.", "With spin–orbit coupling a gap in r²SCAN is usually too narrow, so it needn't be nearer the real one than the gap without."], "structure": {"cell": {"a": 6.82, "b": 9.336, "c": 7.478, "beta": 112.98}, "sites": [["Bi", "4e", 0, 0.3283, 0.25], ["Ga", "4e", 0, 0.6777, 0.25], ["Zr", "4a", 0, 0, 0], ["O", "4e", 0, 0.0904, 0.25], ["O", "8f", 0.1177, 0.2073, 0.6164], ["O", "8f", 0.1832, 0.4445, 0.9289]], "relaxed_in": "r²SCAN", "starting_structure": "a calculated one from the Alexandria database"}, "values": {"electron_mass_mₑ": 1.1, "electron_masses_by_direction_mₑ": {"at 3° from [101]": 0.57, "at 2° from [10−1]": 1.6, "along b": 2.1}, "electron_density_of_states_mass_mₑ": 1.9, "effective_density_of_conduction_states_at_300_K_per_cm3": 6.4e+19, "conduction_bottom_at": "near k = (0.24, 0, −0.28)", "distance_to_the_next_conduction_band_eV": 1.15, "hole_mass_mₑ": 1.0, "hole_masses_by_direction_mₑ": {"at 14° from the normal to the bc plane": 0.71, "along b": 0.84, "at 14° from c": 3.5}, "hole_density_of_states_mass_mₑ": 1.2, "effective_density_of_valence_states_at_300_K_per_cm3": 3.4e+19, "valence_top_at": "Γ", "distance_to_the_next_valence_band_eV": 0.47}, "ground_state": {"method": "r²SCAN", "program": "dft", "energy_above_hull_meV_per_atom": 95, "magnetic_order": "none"}, "notes_on_the_results": {"notes": ["The remaining notes are on the crystal's structure and ground state.", "Without spin–orbit coupling, a wide gap in r²SCAN of an oxide of Bi is typically within about 10% of the measured edge of absorption."]}, "run_times": {"this_property": ["r²SCAN single point with band energies, 5 runs (16 atoms, 45 k-points): from 10 s (bands at 88 k-points) to 26 s (bands at 320 k-points) on 16 vCPUs (AMD EPYC), summing to 94 s.", "r²SCAN single point with band energies (16 atoms, 45 k-points, bands at 1 k-point): 11 s on 4 vCPUs (AMD EPYC).", "BoltzTraP2, band interpolation and Boltzmann transport (16 atoms, 3 bands, 586 irreducible k-points): 7 s on 4 vCPUs (AMD EPYC).", "Together these used 26 vCPU-minutes."]}}